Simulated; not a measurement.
{"title": "A matched pair for the selective deposition of Mo: MoO₂(acac)₂, with no inhibitor, on TiN(100) and on Al₂O₃", "precursor": "MoO₂(acac)₂ [bis(acetylacetonato)dioxomolybdenum]", "co-reactant": "H₂ [hydrogen]", "series": ["Selective deposition: each precursor, with no inhibitor, on two surfaces. The first is bare TiN(100), and the second is amorphous Al₂O₃ with 7.2 OH per nm²"], "method": "Plane-wave PAW DFT, on periodic slabs. Learned potentials quenched any glass and proposed the poses and paths, and r²SCAN+rVV10 refined the lowest, so it gives the structures, bond lengths and charges. The other functionals' energies are single points on those structures, with hybrids only where the slab has a gap. A lower pose or path may exist, and only a few sorts of first reaction were searched.", "known_errors": "Such calculations failed our test of whether they predict a measured selectivity. A kinetic rule, which we fixed beforehand, turned their energies into a call of growth on one surface, on the other, or with no selectivity. It was right for 22 of 50 published cases (44%), where always saying “no selectivity” is right for 25. Of the 25 selective cases it got 6 and had 3 backwards, and it called 9 of the other 25 selective. Where all the functionals agreed it was right for 19 of 38. On 24 further cases it got 11, as does that same guess. This tests the slabs, the energies and that rule together, and says nothing of any one energy's accuracy. The simpler comparisons of rates that are given here weren't tested themselves, and neither they nor the methods' agreement should be read as a forecast of whether or where a film grows. Each surface is one small, ideal patch, which is taken to stay as it is. A rate is that of the most reactive site that was found, however scarce, so a face with few such sites can seem as reactive as one with many. Steps, grain boundaries, dirt, later reactions, the precursor's decomposition in the gas and the growth of nuclei are left out, so a ratio of first steps' rates isn't a film's selectivity. This method's transition states missed our check against measurements: r²SCAN+rVV10 put 18 of 19, mostly of small molecules on silicon and metals, lower against the gas than experiments do, and was off by 0.38 eV on average (76% of their mean size, or 3.7 decades in a rate at 250 °C), and rev-vdW-DF2 by 0.30 eV (59%). A second check judged r²SCAN+rVV10's mean errors by pass marks that we fixed beforehand. Its measurements are mostly of small molecules, and its desorptions mostly of weakly bound ones, near 200 K. The 55 free-energy barriers to desorption from metals were 22% off, mostly too high, which passes, but is no better than guessing one value for all (rev-vdW-DF2 was 30% off, mostly too low, and misses). Without Au and Ag r²SCAN+rVV10's error is 32%, which would miss. The 31 on bare oxides and graphite were 18% off, which passes (rev-vdW-DF2 was 29% off, and misses). The 20 prefactors of desorption were 1.5 decades off, mostly too high, which only just passes, but is no better than guessing one value for all. The 16 free-energy barriers to a first reaction on metals were 26% off, mostly too low, which misses (rev-vdW-DF2 was 26% off, mostly too low, and misses). The 14 free-energy barriers to a layer's decomposition on metals were 51% off, mostly too high, which misses, and is no better than guessing one value for all (rev-vdW-DF2 was 50% off, and misses). The worst was four times too high, in a perfect layer that left its fragments no free site, and 3 more layers gave no value. The 10 chances that a precursor reacts at a collision were 4.2 decades off, too high in 8, which misses, and is no better than guessing one value for all (rev-vdW-DF2 was 4.0 decades off, too high in 8, and misses). About half of those references are our estimates from the dose that saturates a face, whereas the calculation is for its best site. The 12 chances that H₂ or CH₄ reacts at a collision with a metal were 1.6 decades off, too high in 12, which passes (rev-vdW-DF2 was 1.0 decades off, too high in 10, and passes). The 43 full layers' densities were 27% off, which misses. On metals the outcome was right for 42 of 43 molecules that react on heating, and 18 of 27 that leave whole, which misses. Another 5 of its slowest cases hadn't ended. No rate was checked for a precursor of Mo, Ru or Hf, on a native oxide, or for any precursor on a layer. The Al₂O₃ slab isn't in its lowest form. The values here count from the slab as it was prepared, unless they say otherwise.", "definitions": "Energies are electronic ones, in eV, with no zero-point term. A binding energy, a top and a reaction energy count from the surface and the molecule apart, and are negative where they lie lower. A reaction's top is its highest saddle, or what stands in for one, and its products may lie higher still. Its barrier is that top above the whole molecule's bound state, as it's given. No barrier was searched between that state and the gas or a path's start, so the desorption barrier is taken as the binding's size. A reaction's values are those of the site where its path was followed, and its product may lie lower at another. A table of the fastest reaction's rates takes each method's own fastest at each temperature. A star marks what is bound to the surface, and ·H a molecule or ligand that has taken up a hydrogen.", "rates": {"about": "Rates are by transition-state theory, from each named method's energies on r²SCAN+rVV10's structures, with a value for each temperature. The spread is the range of the methods' logarithms. rev-vdW-DF2 and optB88-vdW are close kin, so their agreement shows little. Gases are ideal, with their translation, rigid rotation, symmetry number and spin. Calculated vibrations are r²SCAN+rVV10's harmonic ones, of the whole molecule and of the surface's light atoms that it engages. A small imaginary one counts as real, and any under 50 cm⁻¹ is raised to that. Estimated vibrations come from a rule of ours, which turns a gas's rigid motions into soft vibrations and is fitted to calculated ones, so their prefactors are only typical ones. On 919 calculated states, most of them outside that fit, it misses the free energy's thermal part by 12% on average (about 13-fold in a rate at 280 °C), and by far more with bulky ligands, so it's shifted to match a like calculated state where there is one. Where H₂ meets a precursor's fragment, the estimate for a top or an added product is instead the median of the like calculated ones, which misses those by 7% on average. Every site is taken to cover 0.2 nm², to match the calculated one, to ignore its neighbours and to trap each molecule that strikes it while it's empty. Desorption follows from that by detailed balance. “At once” marks a constant over kT/h, about 10¹³ s⁻¹, where this theory fails and no spread is given. A reaction's rate is how fast an unreacted site is converted for good, if that were its only reaction. A product can fall back until its by-product leaves, or until a further step uses it up, which is assumed to take a second. Only the time that a site spends unreacted is counted, so a rate can exceed that step's. An H atom that splits off an arriving molecule on a metal is assumed not to return. The rate includes the wait for a molecule, so it can't exceed the collisions, and methods that all reach that limit may still differ on the barrier. Tunnelling, other conformers and a weakly bound molecule's free gliding are left out, so the spread isn't the whole error. These are single steps on an ideal face, and not rates of growth.", "celsius": [150, 250, 350], "pressures_Pa": {"precursor": 10, "co-reactant": 100}}, "surfaces": {"TiN(100)": {"is": "bare TiN(100)", "work_function_eV": {"r²SCAN+rVV10": 2.78}}, "Al₂O₃": {"is": "amorphous Al₂O₃ with 7.2 OH per nm²", "note": "This is one patch of 1.1 nm² of one glass, whose sites differ from each other and from other patches'.", "slab's_band_edges_from_the_vacuum_eV": {"r²SCAN+rVV10": {"highest_filled": -6.72, "lowest_empty": -2.13}, "HSE06-D3(BJ)": {"highest_filled": -7.6, "lowest_empty": -1.92}}}}, "precursor_on_the_clean_surfaces": {"TiN(100)": {"cell": "1.78 nm², 160 atoms before the gas, 3×3 k-points and 540 eV", "doubts": ["Some of these results are doubtful; see the notes after them."], "whole_molecule": {"held_by": "5 bonds between its O and the face's Ti and 1 bond between its Mo and the face's N", "shortest_distances_Å": {"its O to the face's Ti": 1.82, "its Mo to the face's N": 2.14}, "its_most_stretched_bond": "Mo–O, by 144%", "bader_charge_of_the_bound_molecule_e": -1.85, "binding_energy_eV": {"r²SCAN+rVV10": -5.52, "rev-vdW-DF2": -4.64, "optB88-vdW": -5.05, "spread": "0.88 eV (16%)"}, "vibrations": "calculated", "desorption": {"log10_prefactor_per_second_at_250_C": 21.8, "log10_rate_constant_per_second": {"r²SCAN+rVV10": [-43.5, -31.0, -22.6], "rev-vdW-DF2": [-33.0, -22.5, -15.4], "optB88-vdW": [-37.9, -26.5, -18.7], "spread": [10.5, 8.5, 7.2]}}}, "fastest_reaction_by_r²SCAN+rVV10_at_250_C": {"equation": "MoO₂(acac)₂ → C₁₀H₁₃MoO₆* + H*, by C–H scission, on the face's metal atoms", "doubts": ["Some of these results are doubtful; see the notes after them."], "sort": "scission of one of its C–H bonds on the face's metal atoms", "lengths_at_its_top_Å": {"C–H, parting": 1.64}, "bader_charge_of_the_gas's_atoms_at_its_end_e": -2.69, "barrier_eV": {"r²SCAN+rVV10": 1.2, "rev-vdW-DF2": 1.25, "optB88-vdW": 1.22, "spread": "0.05 eV (4%)"}, "reaction_energy_eV": {"r²SCAN+rVV10": -5.29, "rev-vdW-DF2": -4.22, "optB88-vdW": -4.7, "spread": "1.07 eV (20%)"}, "vibrations": "calculated and estimated", "log10_prefactor_per_second_at_250_C": 12.2, "notes_on_the_results": {"doubts": ["By r²SCAN+rVV10 at 250 °C its H could return within a second, so its rate holds only if that H is carried off.", "On its path the molecule comes near its periodic image, so the values include that contact."]}}, "log10_rate_of_the_fastest_reaction_per_site_per_second": {"r²SCAN+rVV10": [-0.1, 2.2, 3.6], "rev-vdW-DF2": [-0.7, 1.7, 3.3], "optB88-vdW": [-0.3, 2.1, 3.5], "spread": [0.6, 0.5, 0.3]}, "other_reactions": [{"equation": "MoO₂(acac)₂ → MoO₂(acac)* + acac*", "doubts": ["Some of these results are doubtful; see the notes after them."], "r²SCAN+rVV10": {"reaction_energy_eV": -5.05}, "notes_on_the_results": {"doubts": ["At 250 °C its product mostly falls back.", "One of its bonds parts where no saddle was located, so its saddle is that of another stage.", "Its saddle is very loose, or another motion's."]}}, {"equation": "MoO₂(acac)₂ → C₁₀H₁₃MoO₆* + H*, by C–H scission, with the H going to the face's N", "doubts": ["Some of these results are doubtful; see the notes after them."], "r²SCAN+rVV10": {"reaction_energy_eV": -4.81}, "notes_on_the_results": {"doubts": ["At 250 °C its product mostly falls back.", "On its path the molecule comes near its periodic image, so the values include that contact."]}}], "notes_on_the_results": {"doubts": ["The bound molecule comes within 2.5 Å of its periodic image, so its energy includes that contact.", "The bound molecule has a bond far longer than in the gas (Mo–O, by 144%), so it's only loosely called whole. Its binding, and the barriers that count from it, are those of a molecule that has already opened or partly come apart."]}}, "Al₂O₃": {"cell": "2.22 nm², 222 atoms before the gas, 1×1 k-points and 540 eV", "doubts": ["Some of these results are doubtful; see the notes after them."], "whole_molecule": {"held_by": "1 bond between its O and the face's Al and 1 hydrogen bond between its O and the face's H", "shortest_distances_Å": {"its O to the face's Al": 1.89, "its O to the face's H": 2.28}, "its_most_stretched_bond": "Mo–O, by 3%", "bader_charge_of_the_bound_molecule_e": -0.01, "binding_energy_eV": {"r²SCAN+rVV10": -2.11, "rev-vdW-DF2": -1.88, "optB88-vdW": -2.26, "HSE06-D3(BJ)": -2.2, "ωB97M-V": -2.09, "spread": "0.38 eV (18%)"}, "vibrations": "calculated", "desorption": {"log10_prefactor_per_second_at_250_C": 20.7, "log10_rate_constant_per_second": {"r²SCAN+rVV10": [-3.1, 1.5, 4.6], "rev-vdW-DF2": [-0.3, 3.7, 6.4], "optB88-vdW": [-4.9, 0.0, 3.3], "HSE06-D3(BJ)": [-4.1, 0.6, 3.8], "ωB97M-V": [-2.9, 1.6, 4.7], "spread": [4.6, 3.7, 3.1]}}}, "fastest_reaction_by_r²SCAN+rVV10_at_250_C": {"equation": "O–H* + MoO₂(acac)₂ → O–MoO₂(acac)* + Hacac", "doubts": ["Its top is the highest structure on the lowest way through all that DFT's search calculated, and may be no true saddle.", "Some of these results are doubtful; see the notes after them."], "sort": "exchange of its acac with the face's O–H", "lengths_at_its_top_Å": {"O–H, parting": 0.98, "H–O, forming": 1.65, "Mo–O, forming": 2.08}, "barrier_eV": {"r²SCAN+rVV10": 1.22, "rev-vdW-DF2": 1.16, "optB88-vdW": 1.23, "HSE06-D3(BJ)": 1.25, "ωB97M-V": 1.31, "spread": "0.15 eV (12%)"}, "the_same_with_the_product_settled_to_a_lower_form_which_the_rates_do_not_use_eV": {"r²SCAN+rVV10": -0.96, "rev-vdW-DF2": -0.89, "optB88-vdW": -1.06, "HSE06-D3(BJ)": -1.16, "ωB97M-V": -0.93, "spread": "0.27 eV (28%)"}, "vibrations": "calculated", "log10_prefactor_per_second_at_250_C": 12.7, "notes_on_the_results": {"doubts": ["An approximate top stands in for its transition state, so its rate is rough."]}}, "log10_rate_of_the_fastest_reaction_per_site_per_second": {"r²SCAN+rVV10": [-1.5, 1.2, 2.5], "rev-vdW-DF2": [-0.8, 1.7, 1.2], "optB88-vdW": [-1.6, 1.1, 2.9], "HSE06-D3(BJ)": [-1.7, 1.0, 2.7], "ωB97M-V": [-2.6, 0.4, 1.6], "spread": [1.8, 1.3, 1.7]}, "other_reactions": [{"equation": "O–H* + MoO₂(acac)₂ → O–MoO(OH)(acac)₂*", "doubts": ["Some of these results are doubtful; see the notes after them."], "r²SCAN+rVV10": {"reaction_energy_eV": -1.29}, "notes_on_the_results": {"doubts": ["Its top is a constrained structure, and no saddle.", "At 250 °C its product mostly falls back."]}}, {"equation": "MoO₂(acac)₂ → MoO₂(acac)* + acac* (one of its paths)", "doubts": ["Some of these results are doubtful; see the notes after them."], "r²SCAN+rVV10": {"reaction_energy_eV": -0.62}, "notes_on_the_results": {"doubts": ["It rises to its products, with no saddle.", "At 250 °C its product mostly falls back.", "Another proposed path, which might be lower, came to nothing in DFT."]}}, {"equation": "MoO₂(acac)₂ → MoO₂(acac)* + acac* (one of its paths)", "r²SCAN+rVV10": {"reaction_energy_eV": -1.23}, "notes_on_the_results": {"doubts": ["No path was found."]}}], "notes_on_the_results": {"doubts": ["One of the face's protons moved to, or well towards, another atom under the bound molecule. The binding includes that, and no barrier to it was searched for.", "D3's coefficients for Mo switch near these structures, by a step of about 0.12 eV for each such atom, so HSE06-D3(BJ)'s values are less sure."]}}}, "co_reactant_on_the_clean_surface": {"TiN(100)": {"cell": "1.16 nm², 104 atoms before the gas, 3×3 k-points and 510 eV", "whole_molecule": {"held_by": "no bond or hydrogen bond, going by distances", "shortest_distances_Å": {"its H to the face's Ti": 2.24}, "bader_charge_of_the_bound_molecule_e": -0.02, "binding_energy_eV": {"r²SCAN+rVV10": -0.18, "rev-vdW-DF2": -0.12, "optB88-vdW": -0.13, "spread": "0.06 eV (33%)"}, "vibrations": "calculated", "desorption": {"log10_rate_constant_per_second": {"r²SCAN+rVV10": ["at once", "at once", "at once"], "rev-vdW-DF2": ["at once", "at once", "at once"], "optB88-vdW": ["at once", "at once", "at once"]}}}, "fastest_reaction_by_r²SCAN+rVV10_at_250_C": {"equation": "H₂ → H* + H*, on the face's metal atoms", "doubts": ["Some of these results are doubtful; see the notes after them."], "sort": "scission of its H–H bond on the face's metal atoms", "lengths_at_its_top_Å": {"H–H, parting": 1.4}, "bader_charge_of_the_gas's_atoms_at_its_end_e": -1.01, "barrier_eV": {"r²SCAN+rVV10": 1.18, "rev-vdW-DF2": 1.27, "optB88-vdW": 1.26, "spread": "0.09 eV (8%)"}, "top_eV": {"r²SCAN+rVV10": 1.01, "rev-vdW-DF2": 1.16, "optB88-vdW": 1.13, "spread": "0.15 eV (15%)"}, "reaction_energy_eV": {"r²SCAN+rVV10": 0.34, "rev-vdW-DF2": 0.64, "optB88-vdW": 0.52, "spread": "0.30 eV (88%)"}, "vibrations": "calculated", "log10_prefactor_per_second_at_250_C": 12.2, "notes_on_the_results": {"doubts": ["By r²SCAN+rVV10 at 250 °C its H could return within a second, so its rate holds only if that H is carried off."]}}, "log10_rate_of_the_fastest_reaction_per_site_per_second": {"r²SCAN+rVV10": [-7.3, -5.1, -3.6], "rev-vdW-DF2": [-9.1, -6.6, -4.8], "optB88-vdW": [-8.8, -6.3, -4.6], "spread": [1.8, 1.5, 1.2]}, "other_reactions": [{"equation": "H₂ → H* + H*, with one H going to the face's N", "r²SCAN+rVV10": {"top_eV": 0.68, "reaction_energy_eV": 0.59}, "notes_on_the_results": {"doubts": ["At 250 °C its product mostly falls back."]}}]}}, "co_reactant_on_what_the_precursor_leaves_at_250_C": {"Al₂O₃": {"the_fragment": "It's the product of O–H* + MoO₂(acac)₂ → O–MoO₂(acac)* + Hacac. The fragment is taken as given. By r²SCAN+rVV10 at 250 °C and 10 Pa it forms at 10^1.2 s⁻¹ for each site. That first reaction has doubts of its own. An atom that is called the face's may be the fragment's.", "cell": "2.22 nm², 238 atoms before the gas, 1×1 k-points and 540 eV", "doubts": ["Some of these results are doubtful; see the notes after them."], "whole_molecule": {"held_by": "no bond or hydrogen bond, going by distances", "shortest_distances_Å": {"its H to the face's Al": 3.09}, "bader_charge_of_the_bound_molecule_e": 0.0, "binding_energy_eV": {"r²SCAN+rVV10": -0.12, "rev-vdW-DF2": -0.11, "optB88-vdW": -0.14, "HSE06-D3(BJ)": -0.13, "ωB97M-V": -0.14, "spread": "0.03 eV (25%)"}, "vibrations": "calculated", "desorption": {"log10_rate_constant_per_second": {"r²SCAN+rVV10": ["at once", "at once", "at once"], "rev-vdW-DF2": ["at once", "at once", "at once"], "optB88-vdW": [12.7, 12.8, 12.9], "HSE06-D3(BJ)": [12.8, 12.9, 13.0], "ωB97M-V": [12.8, 12.9, 13.0]}}}, "fastest_reaction_by_r²SCAN+rVV10_at_250_C": {"equation": "MoO₂(acac)* + H₂ → MoHO₂* + Hacac", "doubts": ["Its top is the highest structure on the lowest way through all that DFT's search calculated, and may be no true saddle.", "Some of these results are doubtful; see the notes after them."], "sort": "transfer of its hydrogen to the fragment's acac", "lengths_at_its_top_Å": {"H–H, parting": 0.98, "H–O, forming": 1.22, "Mo–H, forming": 1.88}, "barrier_eV": {"r²SCAN+rVV10": 1.19, "rev-vdW-DF2": 1.18, "optB88-vdW": 1.3, "HSE06-D3(BJ)": 1.25, "ωB97M-V": 1.4, "spread": "0.22 eV (18%)"}, "top_eV": {"r²SCAN+rVV10": 1.07, "rev-vdW-DF2": 1.07, "optB88-vdW": 1.15, "HSE06-D3(BJ)": 1.11, "ωB97M-V": 1.26, "spread": "0.19 eV (18%)"}, "reaction_energy_with_the_by_product_in_the_gas_eV": {"r²SCAN+rVV10": 1.79, "rev-vdW-DF2": 1.56, "optB88-vdW": 1.83, "HSE06-D3(BJ)": 1.53, "ωB97M-V": 1.61, "spread": "0.30 eV (17%)"}, "desorption_barrier_of_the_by_product_eV": {"r²SCAN+rVV10": 1.0, "rev-vdW-DF2": 0.8, "optB88-vdW": 1.03, "HSE06-D3(BJ)": 0.97, "ωB97M-V": 0.99, "spread": "0.23 eV (23%)"}, "vibrations": "calculated", "log10_prefactor_per_second_at_250_C": 10.7, "notes_on_the_results": {"doubts": ["An approximate top stands in for its transition state, so its rate is rough."]}}, "log10_rate_of_the_fastest_reaction_per_site_per_second": {"r²SCAN+rVV10": [-12.0, -7.9, -5.7], "rev-vdW-DF2": [-9.9, -7.3, -5.6], "optB88-vdW": [-12.5, -8.5, -6.3], "HSE06-D3(BJ)": [-10.3, -7.7, -5.9], "ωB97M-V": [-12.1, -9.1, -7.1], "spread": [2.6, 1.8, 1.5]}, "other_reactions": [{"equation": "MoO₂(acac)* + H₂ → MoHO(OH)(acac)*", "doubts": ["Some of these results are doubtful; see the notes after them."], "r²SCAN+rVV10": {"top_eV": 1.51, "reaction_energy_eV": 0.42}, "notes_on_the_results": {"doubts": ["At 250 °C its product mostly falls back.", "Its reaction energy is that of a lower form of the product, to which no way was calculated."]}}], "notes_on_the_results": {"doubts": ["D3's coefficients for Mo switch near these structures, by a step of about 0.08 eV for each such atom, so HSE06-D3(BJ)'s values are less sure."]}}}, "run_times": {"about": "Measured hours of all the calculations that this pair draws on, most of which other records share. A card is a GPU.", "programs": ["dft", "dft", "PET-MAD-S 1.6.0", "dft-python", "simple-dftd3 1.7"], "r²SCAN+rVV10": {"core_hours": 4612.63}, "rev-vdW-DF2": {"core_hours": 193.69}, "optB88-vdW": {"core_hours": 157.93}, "HSE06-D3(BJ)": {"core_hours": 95.96, "card_hours": 0.01}, "ωB97M-V": {"core_hours": 454.38, "card_hours": 0.02}, "searches, and other runs": {"core_hours": 1284.44, "card_hours": 0.37}}}